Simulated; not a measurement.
{"formula": "MnPSe3", "space_group": "R-3", "property": "relaxed structure and ground state", "method": {"name": "r²SCAN+D4", "program": "dft", "in_general": "The crystal is relaxed with density functional theory in a plane-wave PAW code, using r²SCAN+D4, with spin. That is r²SCAN, a meta-GGA functional, with the D4 correction for dispersion forces. DFT starts from a learned potential's guess (PET-MAD or PET-OMat) where that lies near the starting structure, and from the starting structure too where the guess goes far. A few collinear magnetic orders are tried wherever a moment survives, and the relaxation keeps the starting symmetry unless such an order lowers it. All this is at 0 K, for perfectly ordered crystals, without zero-point energy, spin–orbit coupling or a Hubbard U. D4 adds an attraction between pairs of atoms, whose strength goes by their elements, their numbers of neighbours and their estimated charges, and a term for triples. For many elements the pairs' strength can change abruptly with the number of neighbours, which put steps of up to 40 meV per atom in the energies of their measured crystals as we scaled the cells. Such steps turned up with Be, Na, Mg, K, Ca, Cr, Mn, Fe, Co, Ni, Rb, Sr, Tc, Ru, Pd, In, Sn, Cs, Ba, Eu, Re, Os, Tl and Pb, though seldom with some of them. Smaller ones, of up to about 7 meV per atom, also turned up with some of the other elements, most often Mo and W."}, "notes": ["The dispersion term of r²SCAN+D4 can change abruptly with an atom's number of neighbours. As we scaled measured crystals' cells, this put steps of up to 36 meV per atom in the energies of some with Mn. We didn't check this crystal or its elements' references for such a step. One could make its cell and energy wrong."], "structure": {"cell": {"a": 6.356, "c": 20.201}, "sites": [["Mn", "6c", 0, 0, 0.1674], ["P", "6c", 0, 0, 0.445], ["Se", "18f", -0.0003, 0.3355, 0.2506]], "relaxed_in": "r²SCAN+D4", "starting_structure": "a calculated one from the Materials Project", "before_relaxation": {"space_group": "R-3", "cell": {"a": 6.4, "c": 20.716}, "sites": [["Mn", "6c", 0, 0, 0.1676], ["P", "6c", 0, 0, 0.4464], ["Se", "18f", 0.0017, 0.3378, 0.2488]]}}, "values": {"volume_Å3_per_atom": 23.56, "density_g_per_cm3": 4.55, "formation_energy_eV_per_atom": -0.521, "band_gap_eV": 1.61, "least_direct_gap_eV": 1.68, "magnetic_order": "antiferromagnetic", "net_spin_moment_μB_per_formula_unit": 0.0, "largest_atomic_spin_moment_μB": 4.39}, "notes_on_the_results": {"notes": ["Relaxed MnPSe₃: space group R-3, 10 atoms in the primitive cell, 23.56 Å³ per atom, 4.55 g/cm³", "Neighbours: Mn has 6 Se at 2.72 Å [MnSe₆ octahedron, angles 85 to 95°]. P has 3 Se at 2.19 Å and 1 P at 2.22 Å. Se has 1 P at 2.19 Å and 2 Mn at 2.72 Å. The shortest Mn–Mn distance is 3.67 Å.", "The strongest bonds, judged by their lengths, form layers, and the shortest contact between those is Se–Se at 3.95 Å.", "Formation energy: −0.521 eV per atom, from antiferromagnetic δ-Mn (space group Im-3m, not its usual form), black P (space group Cmce; measured enthalpies usually start from red P or else from white P, which lies higher) and trigonal Se (space group P3_121).", "Magnetism: antiferromagnetic, with no net moment. Spins are opposed in all of the Mn–Mn pairs at 3.67 Å. The spins form alternating (101) layers, 1.8 to 3.5 Å apart. The moments within atomic spheres, whose radii are about 0.4 of each atom's shortest bond and so grow with it, are Mn ±4.39 μB.", "This is the lowest state found from eight collinear starts. On the structure relaxed from parallel spins, rougher runs with fewer k-points give the states these energies in meV per Mn, by the share of Mn–Mn pairs that are opposed: this order (all at 3.68 Å and all at 6.78 Å), −44; all at 3.68 Å and none at 6.78 Å, −43; 1/3 at 3.68 Å and all at 6.78 Å, −29; 1/3 at 3.68 Å and none at 6.78 Å, −29; parallel, 0. With each relaxed and with the full k-points, this state lies 45 meV per Mn below parallel spins. The list leaves out further states, from −22 up.", "Band gap (r²SCAN+D4): 1.61 eV, indirect, from a point near k = (0.31, −0.16, 0.21) to a point near k = (0.33, 0.33, 0.1). The least direct gap is 1.68 eV, at a point near k = (0.65, −0.32, 0.6). Here k is in the reciprocal axes of the conventional cell."]}, "run_times": {"this_calculation": ["r²SCAN+D4 single point, 5 runs (spin-polarised): from 6 s (10 atoms, 50 k-points) to 14 s (20 atoms, 32 k-points, light settings) on 4 vCPUs (AMD EPYC), summing to 56 s.", "r²SCAN+D4 single point, 5 runs (spin-polarised): from 8 s (10 atoms, 200 k-points) to 16 s (20 atoms, 32 k-points, light settings) on 16 vCPUs (AMD EPYC), summing to 57 s.", "r²SCAN+D4 relaxation, 5 runs (10 atoms, spin-polarised): from 7 s (196 k-points, 2 steps) to 18 s (81 k-points, 7 steps) on 16 vCPUs, summing to 59 s.", "r²SCAN+D4 single point with band energies, 3 runs (10 atoms, 196 k-points, spin-polarised): from 14 s (bands at 45 k-points) to 19 s (bands at 65 k-points) on 16 vCPUs (AMD EPYC), summing to 48 s.", "Together these used 47 vCPU-minutes."]}}